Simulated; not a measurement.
{"formula": "Ba2Ag4Bi3Sb", "space_group": "P-4m2", "property": "optical response and colour of a metal", "method": {"name": "r²SCAN+rVV10", "program": "dft", "known_error": "In our tests on 21 metals, its reflectance near 633 nm missed the measured one by 4 percentage points in the median, but by 19 to 28 in copper, TiN and AuAl₂, and in an earlier test by 38 in VN."}, "notes": ["The spectrum is that of independent particles, without local fields or spin–orbit coupling. The free electrons' damping isn't calculated, but taken as 0.1 eV. The transitions between bands are smeared by 0.1 eV, and their lifetimes, which would smooth peaks and dips, are left out.", "A reflectance is a flat surface's at normal incidence, and the colour is that of its mirror reflection in daylight. They and ε are means over polarisations. The film is free-standing and has that mean ε, and the sunlight is AM1.5G. The sphere is far smaller than the wavelength, and a value for a range is a mean over photon energy.", "r²SCAN+rVV10 puts the filled d bands of Ag too high, so any transitions from them begin too low, in a true metal by some tenths of an eV.", "The lowest plasmon is taken as the first energy at which ε₁ rises through zero with an ε₂ under 2, or under 5 if that zero is sharp. The strongest peak of energy loss can lie far higher. Over 8 eV ε₁ often grazes zero, so the plasmon can be many eV wide, and another zero could have counted. Its energy hasn't been tested against measurement."], "values": {"unscreened_plasma_energy_of_free_electrons_eV": 3.96, "least_unscreened_plasma_energy_over_polarisations_eV": 1.88, "polarisation_of_plasmon_and_onset": "across c", "lowest_plasmon_eV": 10.77, "interband_onset_eV": null, "reflectance_percent": {"450 nm": 48, "550 nm": 44, "633 nm": 41, "650 nm": 41}, "permittivity_at_633_nm": {"ε1": 7.1, "ε2": 15}, "interband_ε2": {"0.5 eV": 39, "0.75 eV": 19, "1 eV": 11, "1.25 eV": 6.5, "1.5 eV": 5.0, "2 eV": 15, "3 eV": 14, "5 eV": 6.8}, "colour_CIELAB": {"L*": 72, "a*": -1, "b*": -4, "C*": 4}, "sunlight_absorbed_by_an_opaque_piece_percent": 50, "daylight_through_a_10_nm_film_percent": 29, "width_of_hyperbolic_range_eV": 0.36, "absorption_of_a_small_sphere_in_water_um2_per_um3": {"400 to 700 nm": 14, "700 to 1350 nm": 9.2}, "mean_interband_ε2_from_800_to_2500_nm": 14}, "structure": {"cell": {"a": 4.89, "c": 11.841}, "sites": [["Ba", "2g", 0, 0.5, 0.2427], ["Ag", "1a", 0, 0, 0], ["Ag", "1b", 0.5, 0.5, 0], ["Ag", "2g", 0, 0.5, 0.6313], ["Bi", "1c", 0.5, 0.5, 0.5], ["Bi", "2g", 0, 0.5, 0.8672], ["Sb", "1d", 0, 0, 0.5]], "relaxed_in": "r²SCAN+rVV10", "starting_structure": "a calculated one from the Alexandria database"}, "ground_state": {"method": "r²SCAN+rVV10", "program": "dft", "energy_above_hull_meV_per_atom": 42, "magnetic_order": "none"}, "notes_on_the_results": {"notes": ["The free electrons' plasma energy is 3.96 eV (4.7 across c and 1.9 along c). The plasmon is given for light polarised across c, where the crystal conducts best. That polarisation's ε₁ first rises through zero at 1.55 eV, but with an ε₂ of 5.9 that is too damped to count as a plasmon. The lowest zero that is sharp, or has little loss, is the plasmon at 10.77 eV.", "Up to 8 eV, the mean ε₂ of the transitions between bands has a local peak of 15 at 2.5 eV. For light polarised across c, the ε₂ of the transitions between bands is already over 1 at 0.3 eV, the lowest energy that is looked at, so no onset is given. A clear window, in which it stays under 1 just above the plasmon, is looked for only where the plasmon lies under 5 eV.", "At 633 nm, by axis, ε is 5.5 + 9.8i across c and 10 + 25i along c. Depending on the polarisation, it reflects 36% across c and 53% along c, a contrast of 17 points.", "Between 0.5 and 5 eV, a small sphere of it in water absorbs with its most prominent peak at 1.47 eV, where its cross-section for each volume is 18 μm² per μm³ and ε is −2.9 + 5.9i for the polarisation that absorbs most. By 5 eV that cross-section has risen further, to 77. The sphere's plasmon needs ε₁ near −3.5 and a small ε₂.", "From 0.99 eV to 1.35 eV the crystal is hyperbolic: ε₁ is negative for one polarisation and positive for another, and in both larger in size than ε₂. The loss matters least at 1.08 eV, where ε is −17 + 13i across c and 8.4 + 6.0i along c. Its lower end is set by the positive ε₁, and just beyond it ε is 6.8 + 7.0i along c. Its upper end is set by the negative ε₁, and just beyond it ε is −6.8 + 7.0i across c."]}, "run_times": {"this_property": ["r²SCAN+rVV10 single point with independent-particle optics (10 atoms, 256 k-points, 128-point k-mesh for the optics, 168 bands, k·p interpolation between the k-points): 2.5 min on 4 vCPUs (AMD EPYC)."]}}